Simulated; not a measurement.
{"formula": "ZnTiF6", "space_group": "R-3", "property": "lattice thermal conductivity", "of": {"temperature_K": 300}, "method": {"name": "the phonons' Boltzmann equation with three-phonon, four-phonon and isotope scattering, and wave-like tunnelling between branches, on forces from r²SCAN", "program": "Our DFT code, phono3py 4.13 and FourPhonon 1.3, with our own scripts for the force constants", "known_error": "In our test of r²SCAN near 300 K on 7 crystals with such strongly damped phonons, it was typically a factor of 1.4 from the measured value, and mostly too low."}, "notes": ["The crystal is taken as perfectly ordered, and any mixing of its elements on one kind of site, as in a solid solution, would usually lower the conductivity, and greatly if their masses differ widely.", "The conductivity is a mean over directions, for the perfect lattice as it is at 0 K, whether or not that survives to this temperature.", "The force constants were fitted to the forces in 170 randomly displaced supercells, with Born charges found by perturbation theory in our DFT code with r²SCAN.", "The strongest bonds set the cubic forces' share, which says little of a loosely held atom.", "The carriers' medians are weighted by the heat that each mode carries, and that of the free path needn't be the product of the other two. These medians follow whichever modes still carry the heat, so more scattering can raise them.", "Branches are counted from the lowest at each wavevector.", "The phonons' mesh has 1,089 wavevectors, and a listed mode's share of the heat is that of all its equivalent wavevectors together. The modes nearest Γ also stand for the longer waves that the mesh misses, so their shares, and those of the lowest frequencies, depend on the mesh. The four-phonon rates are sampled at random, so the lifetime and share of a mode that is scattered mostly that way can be far off.", "Tunnelling between branches is in the conductivity, and is left out of the shares of the heat and of the medians.", "Wavevectors q are in the reciprocal axes of the conventional cell.", "The remaining notes are on the crystal's structure and ground state.", "The gap of a halide in r²SCAN is typically 25 to 35% too narrow, by our tests."], "caution": "Some of these results are doubtful; see the notes after them.", "values": {"conductivity_W_per_m_K": 3.6, "conductivity_by_axis_W_per_m_K": {"a": 3.2, "b": 3.2, "c": 4.3}, "isotopically_pure_conductivity_W_per_m_K": 3.6, "conductivity_in_100_nm_grains_W_per_m_K": 3.1, "conductivity_by_axis_within_one_100_nm_grain_W_per_m_K": {"a": 2.8, "b": 2.8, "c": 3.6}, "frequency_below_which_heat_is_carried_in_100_nm_grains_cm-1": {"50%": 72, "90%": 307}, "percent_of_heat_by_the_lowest_three_branches_in_100_nm_grains": 74, "lattice_thermal_diffusivity_mm2_per_s": 1.4, "isochoric_heat_capacity_MJ_per_m3_K": 2.65, "heat_carriers": {"median_free_path_nm": 9.0, "median_speed_km_per_s": 2.7, "median_lifetime_ps": 3.3, "percent_of_heat_capacity_that_carries_half_the_heat": 2.6}, "frequency_below_which_heat_is_carried_cm-1": {"50%": 65, "90%": 264}, "percent_of_heat_by_frequency_cm-1": {"0 to 100": 76, "100 to 200": 12, "200 to 300": 3, "300 to 400": 2, "400 to 500": 1, "500 to 600": 4, "over 600": 2}, "percent_of_heat_by_branch": {"1": 33, "2": 29, "3": 16, "4": 1, "5": 2, "6": 2, "7 to 24": 17}, "modes_that_carry_the_most_heat": [{"branch": 1, "at": "q = (1/11, 0, 0)", "equivalent_wavevectors": 6, "frequency_cm-1": 18, "speed_km_per_s": 3.6, "lifetime_ps": 28, "percent_of_heat": 4.0}, {"branch": 2, "at": "q = (1/11, 0, 0)", "equivalent_wavevectors": 6, "frequency_cm-1": 21, "speed_km_per_s": 3.8, "lifetime_ps": 24, "percent_of_heat": 3.8}, {"branch": 3, "at": "q = (1/11, 0, 0)", "equivalent_wavevectors": 6, "frequency_cm-1": 28, "speed_km_per_s": 4.8, "lifetime_ps": 10, "percent_of_heat": 2.6}, {"branch": 2, "at": "q = (0, 1/11, 1/3)", "equivalent_wavevectors": 6, "frequency_cm-1": 29, "speed_km_per_s": 3.4, "lifetime_ps": 18, "percent_of_heat": 2.5}, {"branch": 3, "at": "q = (0, 0, 1/3)", "equivalent_wavevectors": 2, "frequency_cm-1": 40, "speed_km_per_s": 4.6, "lifetime_ps": 15, "percent_of_heat": 1.7}, {"branch": 1, "at": "q = (0, 1/11, 1/3)", "equivalent_wavevectors": 6, "frequency_cm-1": 24, "speed_km_per_s": 2.4, "lifetime_ps": 19, "percent_of_heat": 1.3}, {"branch": 2, "at": "q = (1/11, 1/11, 1/3)", "equivalent_wavevectors": 6, "frequency_cm-1": 39, "speed_km_per_s": 3.5, "lifetime_ps": 11, "percent_of_heat": 1.2}, {"branch": 1, "at": "q = (1/11, 0, 1/3)", "equivalent_wavevectors": 6, "frequency_cm-1": 22, "speed_km_per_s": 2.1, "lifetime_ps": 22, "percent_of_heat": 1.2}], "heat_capacity_weighted_anharmonic_linewidth_percent_of_frequency": 4.0, "cubic_forces_at_classical_thermal_displacements_percent_of_harmonic": 19, "four_phonon_percent_of_heat_carrying_phonons_scattering": 16, "tunnelling_percent_of_conductivity": 12}, "structure": {"cell": {"a": 5.147, "c": 13.513}, "sites": [["Zn", "3a", 0, 0, 0], ["Ti", "3b", 0, 0, 0.5], ["F", "18f", 0.0135, 0.4004, 0.2468]], "relaxed_in": "r²SCAN", "starting_structure": "a calculated one from the Materials Project"}, "ground_state": {"method": "r²SCAN", "program": "our DFT code", "energy_above_hull_meV_per_atom": 0, "magnetic_order": "none"}, "repeats": [{"of": "the phonons' Boltzmann equation", "report": ["Lattice thermal conductivity at 300 K: 3.64 W/(m K), as a mean over directions. phono3py solved the phonons' Boltzmann equation with three-phonon and isotope scattering, and FourPhonon's rates of four-phonon scattering. The force constants were fitted to the forces of VASP's r²SCAN in 170 randomly displaced supercells, with Born charges found by perturbation theory in our DFT code with r²SCAN. VASP repeated the displaced supercells, on our DFT code's structure, and its restoring forces differ by 1.4%. The whole fit was made again, to its forces alone.", "It is 3.27 in the plane of a and b, and 4.39 along c.", "The heat capacity is 2.65 MJ/(m³ K). In displacements as large as classical thermal motion's, the cubic forces are 19% of the harmonic ones. The strongest bonds set that figure, which says little of a loosely held atom. Over all the modes, most of which carry little heat, the phonons' widths are on average 4.0% of their frequencies. Four-phonon collisions make 16% of the scattering of those that carry the heat.", "Half of the heat is carried by phonons below 66 cm⁻¹, and nine tenths below 278, in a spectrum that reaches 719 and whose widest gap runs from 362 to 453. Half is carried by free paths of over 9.2 nm, in modes that hold 2.6% of the heat capacity. Half is carried by phonons that are faster than 2.7 km/s, and half by those that live longer than 3.4 ps. These medians follow whichever modes still carry the heat, so more scattering can raise them.", "It would be 18% higher without four-phonon scattering, the same with one isotope of each element, and 1% lower by relaxation times, which treat every collision as resisting the flow. Tunnelling between modes gives 12% of it, or 0.43 W/(m K), which is left out of the shares of the heat above. Our own correction for the longest sound waves, which phono3py's mesh samples poorly, gives 8% of it. In grains of 100 nm, whose walls scatter every phonon, it is 3.14 W/(m K), or 86% as much. That includes 0.43 W/(m K) of tunnelling, which was calculated again with the walls' scattering added to the modes' widths. Tunnelling isn't calculated again for the mean values without four-phonon scattering and with one isotope of each element, but is held at 0.43 W/(m K).", "Any Born charges are our DFT code's, and the same programs solved the Boltzmann equation for both."], "run_times": {"this_calculation": ["phono3py and FourPhonon, phonon Boltzmann transport with three-phonon scattering and randomly sampled four-phonon processes, after a fit of force constants to given forces (8 atoms, 1,089 three-phonon q-points): 3.0 min on 16 vCPUs (Intel Xeon)."]}}], "notes_on_the_results": {"notes": ["The conductivity would be 18% higher without four-phonon scattering, and 1% lower in the relaxation-time approximation.", "Our own correction for the longest sound waves, which phono3py's mesh samples poorly, gives 8% of the conductivity.", "The grains' walls are taken to scatter every phonon. The conductivity in grains includes 0.43 W/(m K) of tunnelling, which was calculated again with the walls' scattering added to the modes' widths. The values by axis within one grain include tunnelling.", "Tunnelling isn't calculated again for the mean values without four-phonon scattering and with one isotope of each element, but is held at 0.43 W/(m K).", "By the fitted force constants, the lowest optical mode at Γ is 102 cm⁻¹, with 100% of its kinetic energy on F; and the lowest mode of the waves that double the cell, at q = (0, 1/2, 1), is 61 cm⁻¹, with 40% of its kinetic energy on Zn, 38% on F and 22% on Ti. A mode can be low because its atoms are heavy, so these shares needn't show which atom is held most loosely.", "At 300 K its phonons are strongly damped. Heat then also shifts their frequencies, which is left out, and can change the value by a third or more.", "A separate calculation of its harmonic spectrum, by frozen waves, found no imaginary mode at its own wavevectors.", "The remaining notes are on the crystal's structure and ground state.", "An estimate puts this formula's other structure higher. It rests on a stored DFT result in ABINIT's r²SCAN, shifted by a fit to the scale of our DFT code's r²SCAN. Only the shift depends on a structure that a learned potential relaxed."]}, "run_times": {"this_property": ["Our DFT code, r²SCAN single point, 174 runs: from 7 s (24 atoms, 12 k-points) to 25 s (40 atoms, 12 k-points) on 4 vCPUs (AMD EPYC), summing to 44 min.", "Our DFT code, r²SCAN DFPT permittivity and Born charges with their ground state (8 atoms, 98 k-points, further k-points of its own for the field's response): 8 s on 16 vCPUs (AMD EPYC).", "phono3py and FourPhonon, phonon Boltzmann transport with three-phonon scattering and randomly sampled four-phonon processes, after a fit of force constants to given forces (8 atoms, 1,089 three-phonon q-points): 2.8 min on 16 vCPUs (Intel Xeon)."]}}